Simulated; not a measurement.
{"formula": "Sr2Co4GaSi3", "space_group": "P4mm", "property": "Bader charges", "method": {"name": "r²SCAN, with Bader's analysis of the density", "program": "our DFT code", "known_error": "In our tests on over 100 crystals, our DFT code's and VASP's mean charges of an element differed by 0.01 e in the median, and by about 0.3 e at most, in perchlorates, where our DFT code's match a calculation with all the electrons."}, "notes": ["Sites are numbered by element in the order of the structure's list, and are given only where an element's atoms differ by 0.05 e or more.", "A Bader charge is not an oxidation state: in a salt it's usually smaller, and in an alloy it also counts how the atoms share the space.", "Our own script averages the atoms' charges, and gives any maximum of the density on a bond between two like atoms of a non-metal or metalloid to those atoms.", "Electrons between the atoms, as in an electride, count as an atom's unless the density has a maximum there.", "The remaining notes are on the crystal's structure and ground state.", "r²SCAN puts the magnetic metals Cr, Fe and Co too low in energy beside many of their compounds, so one that has been made can seem unstable, most of all where that element is among its competing phases."], "values": {"mean_charges_e": {"Sr": 1.36, "Co": -0.55, "Ga": -0.26, "Si": -0.1}, "charges_of_unlike_sites_e": {"Si1": -0.16, "Si2": -0.01, "Si3": -0.12}, "mean_basin_volumes_Å3": {"Sr": 17.6, "Co": 15.1, "Ga": 18.6, "Si": 18.2}}, "structure": {"cell": {"a": 3.949, "c": 10.806}, "sites": [["Sr", "1a", 0, 0, 0], ["Sr", "1b", 0.5, 0.5, 0.501], ["Co", "2c", 0.5, 0, 0.2433], ["Co", "2c", 0.5, 0, 0.7493], ["Ga", "1a", 0, 0, 0.3583], ["Si", "1a", 0, 0, 0.648], ["Si", "1b", 0.5, 0.5, 0.1515], ["Si", "1b", 0.5, 0.5, 0.8492]], "relaxed_in": "r²SCAN", "starting_structure": "a calculated one, made by putting other elements into a structure from the Materials Project or the Crystallography Open Database and relaxing it with the learned potential PET-OMat"}, "ground_state": {"method": "r²SCAN", "program": "our DFT code", "energy_above_hull_meV_per_atom": 50, "magnetic_order": "none"}, "run_times": {"this_property": ["Our DFT code, r²SCAN single point with Bader charges (10 atoms, 486 k-points): 45 s on 4 vCPUs (AMD EPYC)."]}}